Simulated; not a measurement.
{"formula": "Ag3CrSe4", "space_group": "P-43m", "property": "lattice thermal conductivity", "of": {"temperature_K": 300}, "method": {"name": "the phonons' Boltzmann equation with three-phonon, four-phonon and isotope scattering but none by electrons or spins, and wave-like tunnelling between branches, on forces from r²SCAN+rVV10", "program": "The DFT code, phono3py 4.13 and FourPhonon 1.3, with our own scripts for the force constants", "known_error": "In our tests near 300 K, some in PBEsol, crystals that were too anharmonic for this method or had imaginary modes came out at 0.3 to 4 times the measured value."}, "notes": ["The crystal is taken as perfectly ordered, and any mixing of its elements on one kind of site, as in a solid solution, would usually lower the conductivity, and greatly if their masses differ widely.", "The forces are those of the ferromagnetic state that was calculated, at 0 K. Heat that the spins carry is left out, and so is their scattering of phonons. That scattering would lower the lattice's part, above all where the spins are disordered. In r²SCAN+rVV10 the crystal has no gap, or one of under 0.1 eV. Heat that electrons carry, which is most of a good metal's, is left out, and so is their scattering of phonons. In our test, InAs, InSb and black phosphorus, whose calculated gaps are under 0.1 eV, came within 13% of their measured conductivities. Cu, TiC and θ-TaN came within 15% of the lattice's part in published calculations that have that scattering, but W was 4 times as high. Al was about 2 to 3.5 times as high as published even without it. TiN, HfN, TaC and NbC, which were checked for their high values, were 4 to 9 times as high as published lattice parts.", "The supercells' electrons are smeared by 0.2 eV, which weakens any anomaly that comes from the Fermi surface.", "Wavevectors q are in the reciprocal axes of the conventional cell.", "The remaining notes are on the crystal's structure and ground state.", "Without a U, r²SCAN+rVV10 can turn an insulating sulfide or selenide with moments into a metal, as r²SCAN did GaV₄S₈ in our tests, though most such metals had no gap in HSE06 either.", "r²SCAN+rVV10 can give a metal moments that are too large, or that the real one lacks, and can choose the wrong order."], "caution": "Some of these results are doubtful; see the notes after them.", "values": {"conductivity_W_per_m_K": null}, "structure": {"cell": {"a": 6.131}, "sites": [["Ag", "3c", 0, 0.5, 0.5], ["Cr", "1b", 0.5, 0.5, 0.5], ["Se", "4e", 0.2761, 0.2761, 0.2761]], "relaxed_in": "r²SCAN+rVV10", "starting_structure": "a calculated one, made by putting other elements into a structure from the Materials Project or the Crystallography Open Database and relaxing it with the learned potential PET-OMat"}, "ground_state": {"method": "r²SCAN+rVV10", "program": "dft", "energy_above_hull_meV_per_atom": 203, "magnetic_order": "ferromagnetic", "kind_of_order_is_decided_in_this_method": false}, "notes_on_the_results": {"notes": ["The conductivity isn't settled, since at 300 K the calculated widths of its phonons are on average 25.6% of their frequencies, counting none as over 100%, and we trust this perturbation theory only up to 8%. Without four-phonon scattering, whose calculated rates are unsure once they are so high, the mean width would be 6.5%. The fitted force constants give no imaginary phonon.", "The solution itself came to 0.34 W/(m K), as a mean over directions. That and the figures below may be far off, and count as no values. In our tests, crystals that were too anharmonic mostly came out at 0.4 to 0.9 times their measured conductivities, but CuI at 4 times. The force constants were fitted to the forces in 78 randomly displaced supercells, without the long-range forces of Born charges, which need a gap.", "The heat capacity is 1.37 MJ/(m³ K). In displacements as large as classical thermal motion's, the cubic forces are 26% of the harmonic ones. The strongest bonds set that figure, which says little of a loosely held atom. Over all the modes, most of which carry little heat, the phonons' widths are on average 25.6% of their frequencies, and would be 6.5% without four-phonon scattering. Four-phonon collisions make 49% of the scattering of those that carry the heat.", "Half of the heat is carried by phonons below 38 cm⁻¹, and nine tenths below 79, in a spectrum that reaches 286 and whose widest gap runs from 197 to 279. Half is carried by free paths of over 1.1 nm, in modes that hold 4.8% of the heat capacity. Half is carried by phonons that are faster than 1.2 km/s, and half by those that live longer than 0.88 ps. These medians follow whichever modes still carry the heat, so more scattering can raise them.", "By frequency, 26% of the heat is carried below 20 cm⁻¹, and from there, in steps of 10 cm⁻¹, the shares are 9, 20, 18, 4, 2, 12 and 6%, with 4% above 90. By branch, counted from the lowest at each wavevector, the first 6 carry 11, 14, 2, 8, 24 and 19%, and the other 18 together 23%.", "These are the 8 modes with the largest shares of the heat on this mesh of 1,331 wavevectors, each with its number of equivalent wavevectors, its frequency, speed and lifetime, and their joint share: branch 2 at q = (1/11, 1/11, 0), ×12, 11 cm⁻¹, 1.4 km/s, 5.5 ps, 2.9%; branch 2 at q = (2/11, 1/11, 0), ×24, 12 cm⁻¹, 1.9 km/s, 1.4 ps, 1.9%; branch 5 at q = (4/11, 3/11, 1/11), ×48, 37 cm⁻¹, 1.6 km/s, 0.90 ps, 1.7%; branch 5 at q = (5/11, 3/11, 1/11), ×48, 38 cm⁻¹, 1.7 km/s, 0.82 ps, 1.6%; branch 6 at q = (4/11, 2/11, 1/11), ×48, 48 cm⁻¹, 1.4 km/s, 1.1 ps, 1.6%; branch 5 at q = (5/11, 4/11, 1/11), ×48, 46 cm⁻¹, 1.5 km/s, 0.94 ps, 1.6%; branch 5 at q = (4/11, 3/11, 2/11), ×48, 37 cm⁻¹, 1.6 km/s, 0.86 ps, 1.5%; branch 5 at q = (5/11, 4/11, 2/11), ×48, 46 cm⁻¹, 1.5 km/s, 0.93 ps, 1.5%. The modes nearest Γ also stand for the longer waves that the mesh misses, so their shares, and those of the lowest frequencies, depend on the mesh. The four-phonon rates are sampled at random, so the lifetime and share of a mode that is scattered mostly that way can be far off.", "It would be 72% higher without four-phonon scattering, the same with one isotope of each element, and the same by relaxation times, which treat every collision as resisting the flow. Tunnelling between modes gives 70% of it, or 0.24 W/(m K), which is left out of the shares of the heat above. In grains of 100 nm, whose walls scatter every phonon, it is 0.34 W/(m K), or 100% as much. That includes 0.24 W/(m K) of tunnelling, which was calculated again with the walls' scattering added to the modes' widths. Of the heat in those grains, tunnelling aside, half is carried below 38 cm⁻¹ and nine tenths below 79, and the lowest three branches carry 26%. Tunnelling isn't calculated again for the mean values without four-phonon scattering and with one isotope of each element, but is held at 0.24 W/(m K).", "By the fitted force constants, the lowest optical mode at Γ is 19 cm⁻¹, with 74% of its kinetic energy on Ag and 26% on Se; and the lowest mode of the waves that double the cell, at X, is 4 cm⁻¹, moving the atoms mostly across the wavevector, with 53% of its kinetic energy on Ag and 42% on Se. Under 40 cm⁻¹ the fit can be off by tens of cm⁻¹, and can hide a weak instability. A mode can be low because its atoms are heavy, so these shares needn't show which atom is held most loosely.", "At 300 K its phonons are strongly damped. Heat then also shifts their frequencies, which is left out, and can change the value by a third or more.", "In its harmonic spectrum, by frozen waves, a mode at Γ or on the zone's boundary is too soft, beside the calculation's noise, to be sure of its frequency or that it's real.", "The remaining notes are on the crystal's structure and ground state.", "The magnetic order is undecided, since the orders that were compared may have ended in different structures or states."]}, "run_times": {"this_property": ["Drawing of randomly displaced supercells: 1 s on 4 vCPUs (AMD EPYC).", "r²SCAN+rVV10 single point, 82 runs (spin-polarised): from 29 s (32 atoms, 18 k-points) to 98 s (40 atoms, 48 k-points) on 16 vCPUs, summing to 72 min.", "phono3py and FourPhonon, phonon Boltzmann transport with three-phonon scattering and randomly sampled four-phonon processes, after a fit of force constants to given forces (8 atoms, 1,331 three-phonon q-points): 61 s on 16 vCPUs (AMD EPYC).", "Together these used 19 vCPU-hours."]}}